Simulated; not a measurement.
{"formula": "La5IrIn", "space_group": "P4/mmm", "property": "Bader charges", "method": {"name": "r²SCAN, with Bader's analysis of the density", "program": "our DFT code", "known_error": "In our tests on over 100 crystals, our DFT code's and VASP's mean charges of an element differed by 0.01 e in the median, and by about 0.3 e at most, in perchlorates, where our DFT code's match a calculation with all the electrons."}, "notes": ["Sites are numbered by element in the order of the structure's list, and are given only where an element's atoms differ by 0.05 e or more.", "A Bader charge is not an oxidation state: in a salt it's usually smaller, and in an alloy it also counts how the atoms share the space.", "Our own script averages the atoms' charges, and gives any maximum of the density on a bond between two like atoms of a non-metal or metalloid to those atoms.", "Electrons between the atoms, as in an electride, count as an atom's unless the density has a maximum there.", "The values leave out spin–orbit coupling."], "caution": "The crystal's structure or ground state is in some doubt; see the notes after the results.", "values": {"mean_charges_e": {"La": 0.87, "Ir": -2.44, "In": -1.9}, "charges_of_unlike_sites_e": {"La1": 0.68, "La2": 0.92}, "mean_basin_volumes_Å3": {"La": 28.1, "Ir": 35.4, "In": 42.9}}, "structure": {"cell": {"a": 5.106, "c": 8.38}, "sites": [["La", "1a", 0, 0, 0], ["La", "4i", 0, 0.5, 0.3013], ["Ir", "1b", 0, 0, 0.5], ["In", "1c", 0.5, 0.5, 0]], "relaxed_in": "r²SCAN", "starting_structure": "a calculated one from the Alexandria database"}, "ground_state": {"method": "r²SCAN", "program": "our DFT code", "energy_above_hull_meV_per_atom": 65, "magnetic_order": "antiferromagnetic", "kind_of_order_is_decided_in_this_method": false}, "notes_on_the_results": {"notes": ["The remaining notes are on the crystal's structure and ground state.", "The magnetic order is undecided, since the lowest states are too close to rank with confidence. DFT often gives a metal weak moments that the real one lacks, so this one's may not be real."]}, "run_times": {"this_property": ["Our DFT code, r²SCAN single point with Bader charges, 2 runs (14 atoms, 196 k-points, spin-polarised): 56 to 70 s each on 16 vCPUs (AMD EPYC)."]}}